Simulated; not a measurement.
{"formula": "Cd2SnSiP4", "space_group": "I-4", "property": "point defect", "of": {"defect": "Si vacancy"}, "method": {"name": "HSE06 supercell at one k-point, with the atoms held where r²SCAN left them after a search in PBEsol, and corrected for its size", "program": "VASP 6.6.1, with our DFT code for the band gap and the permittivities, and pydefect 0.10.1 for the correction", "known_error": "This sort of defect wasn't checked systematically, but donors' levels deeper than 0.1 eV were 0.3 eV from measured ones on average, and anion vacancies' 0.5 eV."}, "notes": ["Charges from +4 to −4 were calculated, in a supercell of 48 atoms whose images lie 10.7 Å apart. There, at one mean-value k-point, away from Γ, VASP relaxed 54 defect structures with PBEsol, and then, with r²SCAN, the best at each charge that the defect held. A relaxation stops, often at its first step in the second functional, once it is predicted to gain under 4 meV more in the first or 8 meV in the second, and that gain is counted. One that runs out of steps may have up to 50 meV left. The size correction (after Kumagai and Oba) uses a static permittivity of 12.7 to 13.0 by axis.", "VASP then ran HSE06 on seven of the defect's structures and on the perfect cell, with the atoms held. Those are the states that were stable in r²SCAN or might become so, and the hybrid hasn't tested any other charge. The valence-band top is the perfect cell's highest level, moved by r²SCAN's step from its k-point to the true top, and the gap of 2.0 eV is HSE06's by our DFT code. These values leave out spin–orbit coupling, which hardly changes the ground state's gap.", "The remaining notes are on the crystal's structure and ground state.", "The gap in r²SCAN is typically 20 to 30% too narrow, by our tests."], "caution": "Some of these results are doubtful; see the notes after them.", "structure": {"cell": {"a": 5.81, "c": 11.054}, "sites": [["Cd", "2a", 0, 0, 0], ["Cd", "2c", 0, 0.5, 0.25], ["Sn", "2b", 0, 0, 0.5], ["Si", "2d", 0, 0.5, 0.75], ["P", "8g", 0.2231, 0.2709, 0.6338]], "relaxed_in": "r²SCAN", "starting_structure": "a calculated one, made by putting other elements into a structure from the Materials Project or the Crystallography Open Database and relaxing it with the learned potential PET-OMat"}, "values": {"host_band_gap_eV": 1.95, "stable_charges": [2, 1, 0, -2], "further_charges_may_be_stable": true, "transition_levels": [{"charges": "+2/+1", "above_valence_band_eV": 0.31, "below_conduction_band_eV": 1.64}, {"charges": "+1/0", "above_valence_band_eV": 0.43, "below_conduction_band_eV": 1.53}, {"charges": "0/-2", "above_valence_band_eV": 1.84, "below_conduction_band_eV": 0.12}]}, "ground_state": {"method": "r²SCAN", "program": "our DFT code", "energy_above_hull_meV_per_atom": 4, "magnetic_order": "none"}, "notes_on_the_results": {"notes": ["As the Fermi level rises through the gap, the defect's charge goes from +2 to +1, then 0, then −2. (+2/+1) lies 0.31 eV above the valence-band top and 1.64 eV below the conduction-band bottom. (+1/0) lies 0.43 eV above the valence-band top and 1.53 eV below the conduction-band bottom. (0/−2) lies 1.84 eV above the valence-band top and 0.12 eV below the conduction-band bottom. It takes more than one electron at once, but there the charge −1 lies 0.03 eV higher, so near that a negative U isn't shown.", "Counting from the valence-band top, the study from r²SCAN's energies, in the same gap, has (+2/+1) at 0.16 eV; (+1/0) at 0.47 eV; (0/−1) at 1.73 eV; (−1/−2) at 1.74 eV.", "At a charge of −2, one P atom nearby moves 2.2 Å, into the empty site, and then has 3 P at 2.22 to 2.26 Å. At a charge of 0, one P atom nearby moves 2.2 Å, into the empty site, and then has 3 P at 2.20 to 2.24 Å. At a charge of +1, with one unpaired electron and 68% of the atoms' spin on one Sn and four P, one P atom nearby moves 2.3 Å, into the empty site, and then has 3 P at 2.20 Å. At a charge of +2, one P atom nearby moves 2.2 Å, into the empty site, and then has 3 P at 2.20 to 2.22 Å.", "At a charge of −2 or above, the vacancy's holes can bond the anions around it in many ways. So further starting structures brought those anions together, or moved one towards the empty site. The most promising new structures, if any, were also relaxed in r²SCAN, and count where it finds them clearly lower. A still lower one isn't ruled out. That near the conduction-band bottom, and at so high a charge, (0/−2) may not lie in the gap at all, given the error of the correction for the cell's size.", "At a charge of −2, 0, +1 and +2 it has in effect become P on Si's site beside a vacancy of P. No barrier to that change was calculated, so a plain vacancy may persist, with other levels. Only the nearest neighbours are listed, so longer bonds may be left out.", "The charge +1 is stable by only 0.06 eV, which is within this method's error, so it may not be stable at all."]}, "run_times": {"this_property": ["Our DFT code, r²SCAN single point (8 atoms, 4×4×4 k-mesh): 9 s on 4 vCPUs (AMD EPYC).", "Our DFT code, HSE06 single point with band energies (8 atoms, 4×4×4 k-mesh, bands at 2 k-points): 47 s on 16 vCPUs (AMD EPYC).", "Our DFT code, r²SCAN single point with band energies (8 atoms, 5×5×5 k-mesh, bands at 4 k-points): 9 s on 4 vCPUs (AMD EPYC).", "Our DFT code, r²SCAN DFPT Γ-point phonons, permittivity and Born charges with their ground state (8 atoms, 75 k-points, 7×7×7 k-mesh for the density and further k-points of its own for the field's response): 45 s on 16 vCPUs (AMD EPYC).", "pydefect, finite-size charge corrections, 63 runs: 2 to 3 s each on 4 vCPUs, summing to 2.2 min.", "Its runs, timed or not, include those on the perfect crystal, and the semilocal search for the defect's structures."]}}